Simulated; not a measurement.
{"formula": "Pt5HgP", "space_group": "P4/mmm", "property": "electron–phonon coupling and superconductivity", "method": {"name": "An attempt at harmonic phonons and their coupling to the electrons by linear response in r²SCAN, without spin–orbit coupling", "program": "dft", "known_error": "In our tests, several metals that have been made had an imaginary phonon in PBEsol, and of the 48 that didn't, three had one in r²SCAN."}, "structure": {"cell": {"a": 3.934, "c": 7.196}, "sites": [["Pt", "1a", 0, 0, 0], ["Pt", "4i", 0, 0.5, 0.3028], ["Hg", "1c", 0.5, 0.5, 0], ["P", "1b", 0, 0, 0.5]], "relaxed_in": "r²SCAN", "starting_structure": "a calculated one from the Materials Project"}, "values": {"electron_phonon_coupling_lambda": null, "superconducting_temperature_K": null}, "ground_state": {"method": "r²SCAN", "program": "dft", "energy_above_hull_meV_per_atom": 0, "magnetic_order": "none"}, "notes_on_the_results": {"notes": ["No value is given. In r²SCAN it has an imaginary harmonic phonon, of 3.9i meV at q = (0.5, 0.5, 0.5) in the reciprocal axes of the cell that is given. The crystal may distort, or be held by its atoms' own motion, or the functional may be wrong. A mode this small can also come from too few k-points. In that phonon, Pt has 100% of the atoms' mean square displacement. That displacement is 100% in the plane of a and b. Of the mean square motion between Pt and its nearest neighbours (Hg, Pt and P), 55% is along the bonds and the rest across them. The run stops at the first phonon past about 2.5i meV, so any that it hadn't reached may be more strongly imaginary. There were 2 runs, in which the phonons' mesh, the k-points and the Fermi surface's mesh stood for supercells of the following widths. At 12, 35 and 94 Å, some phonons came out imaginary between the calculated wavevectors. At 14, 28 and 111 Å, a calculated phonon was imaginary, at 3.9i meV. Spin–orbit coupling is left out, which may matter with Pt and Hg."]}, "run_times": {"this_property": ["r²SCAN single point, 2 runs (7 atoms): 7 s (72 k-points) and 7 s (810 k-points) on 4 vCPUs.", "r²SCAN relaxation (7 atoms, 384 k-points, 2 steps): 6 s on 4 vCPUs (AMD EPYC).", "r²SCAN DFPT electron–phonon coupling with its ground state, Boltzmann resistivity and Eliashberg equations, completed despite an imaginary phonon (7 atoms, 486 k-points, 18-point q-mesh, 9,216-point fine k- and q-mesh): 4.2 min on 60 vCPUs (AMD EPYC).", "r²SCAN DFPT electron–phonon coupling with its ground state, Boltzmann resistivity and Eliashberg equations, stopped early after an imaginary phonon (7 atoms, 144 k-points, 18-point q-mesh): 3.8 min on 60 vCPUs (AMD EPYC).", "Together these used 8.0 vCPU-hours."]}}